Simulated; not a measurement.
{"formula": "Ba6SrMg2", "space_group": "C2/m", "property": "Bader charges", "method": {"name": "r²SCAN, with Bader's analysis of the density", "program": "our DFT code", "known_error": "In our tests on over 100 crystals, our DFT code's and VASP's mean charges of an element differed by 0.01 e in the median, and by about 0.3 e at most, in perchlorates, where our DFT code's match a calculation with all the electrons."}, "notes": ["Sites are numbered by element in the order of the structure's list, and are given only where an element's atoms differ by 0.05 e or more.", "A Bader charge is not an oxidation state: in a salt it's usually smaller, and in an alloy it also counts how the atoms share the space.", "Our own script averages the atoms' charges, and gives any maximum of the density on a bond between two like atoms of a non-metal or metalloid to those atoms."], "caution": "Some of these results are doubtful; see the notes after them.", "values": {"mean_charges_e": null}, "structure": {"cell": {"a": 15.094, "b": 4.494, "c": 15.132, "beta": 108.92}, "sites": [["Ba", "4i", 0.0223, 0, 0.3339], ["Ba", "4i", 0.3054, 0, 0.4013], ["Ba", "4i", 0.3068, 0, 0.1241], ["Sr", "2a", 0, 0, 0], ["Mg", "4i", 0.3597, 0, 0.7982]], "relaxed_in": "r²SCAN", "starting_structure": "a calculated one from the Alexandria database"}, "ground_state": {"method": "r²SCAN", "program": "our DFT code", "energy_above_hull_meV_per_atom": 39, "magnetic_order": "antiferromagnetic"}, "notes_on_the_results": {"notes": ["A run for this analysis departs from the ground state's: a moment differs by 0.20 μB. So one of the two isn't converged, or they are in different states. For that reason its figures, which follow, don't count as the crystal's values.", "Bader charges, in e, as each element's mean: Ba +0.39, Sr +0.82 and Mg −1.47.", "The density has maxima away from the nuclei, whose 0.21 electrons per formula unit belong to no atom.", "Where an element's atoms differ, their charges by site are: Ba1 +0.42, Ba2 +0.34 and Ba3 +0.40.", "The atoms' regions have mean volumes, in Å³, of: Ba 52.2, Sr 38.6 and Mg 64.1.", "The remaining notes are on the crystal's structure and ground state.", "DFT often gives a metal weak moments that the real one lacks, so this one's may not be real."]}, "run_times": {"this_property": ["Our DFT code, r²SCAN single point with Bader charges (18 atoms, 108 k-points, spin-polarised): 11 min on 16 vCPUs (AMD EPYC)."]}}